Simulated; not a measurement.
{"formula": "C8H19N3O2SSn2", "space_group": "P-1", "property": "Mössbauer parameters", "of": {"nucleus": "119Sn"}, "method": {"name": "r²SCAN+rVV10", "program": "dft", "known_error": "In our tests its isomer shifts missed 27 measured ones by 0.12 mm/s on average, and its splittings were typically a quarter off, and too large for tin(II)."}, "notes": ["The parameters are for atoms at rest. Velocities are for the γ ray of 23.87 keV. The splitting has the sign of eQVzz, for the excited level's tabulated quadrupole moment Q of −132 mb (Stone, IAEA, INDC(NDS)-0833, 2021). A site's number counts its element's sites in the structure's order.", "The isomer shift is against CaSnO₃ or SnO₂, from the density at the nucleus by a straight line that is fitted to the measured shifts of 27 sites. How well it ranks similar crystals hasn't been tested.", "Spin–orbit coupling is left out, which can move the gradients at and beside Sn. In our tests it moved some heavy elements' by next to nothing, and Bi's in Bi₂Se₃ by over half.", "The remaining notes are on the crystal's structure and ground state.", "In a crystal of molecules, the gap in r²SCAN+rVV10 was typically 35 to 45% narrower than by G₀W₀ in our tests."], "structure": {"cell": {"a": 7.402, "b": 9.032, "c": 11.692, "alpha": 72.9, "beta": 77.09, "gamma": 77.96}, "sites": [["N", "2i", 0.0996, 0.3507, 0.2584], ["N", "2i", 0.1718, 0.5003, 0.0746], ["N", "2i", 0.2046, 0.259, 0.1846], ["H", "2i", 0.0257, 0.0298, 0.8418], ["H", "2i", 0.006, 0.5961, 0.2199], ["H", "2i", 0.0985, 0.3994, 0.5328], ["H", "2i", 0.0633, 0.7246, 0.9845], ["H", "2i", 0.1508, 0.0367, 0.031], ["H", "2i", 0.1526, 0.2076, 0.6268], ["H", "2i", 0.1721, 0.8354, 0.1131], ["H", "2i", 0.194, 0.6007, 0.8902], ["H", "2i", 0.2746, 0.2616, 0.4732], ["H", "2i", 0.2481, 0.7932, 0.6972], ["H", "2i", 0.3143, 0.6835, 0.9664], ["H", "2i", 0.3155, 0.6115, 0.6582], ["H", "2i", 0.3709, 0.534, 0.4434], ["H", "2i", 0.3546, 0.1119, 0.7894], ["H", "2i", 0.4054, 0.5764, 0.2827], ["H", "2i", 0.4141, 0.7794, 0.5624], ["H", "2i", 0.3946, 0.9032, 0.8289], ["H", "2i", 0.4199, 0.0103, 0.6724], ["H", "2i", 0.4593, 0.3478, 0.6466], ["Sn", "2i", 0.0646, 0.8064, 0.522], ["Sn", "2i", 0.274, 0.9945, 0.24], ["C", "2i", 0.0824, 0.4945, 0.1902], ["C", "2i", 0.1236, 0.9552, 0.12], ["C", "2i", 0.1413, 0.2761, 0.5341], ["C", "2i", 0.1865, 0.637, 0.9723], ["C", "2i", 0.2509, 0.3488, 0.0715], ["C", "2i", 0.2888, 0.7382, 0.622], ["C", "2i", 0.4003, 0.6252, 0.359], ["C", "2i", 0.4371, 0.0087, 0.763], ["O", "2i", 0.1051, 0.0214, 0.3971], ["O", "2i", 0.2616, 0.7587, 0.3575], ["S", "2i", 0.3752, 0.2908, 0.9484]], "relaxed_in": "r²SCAN+rVV10", "starting_structure": "a measured one from the Crystallography Open Database"}, "values": {"sites": {"Sn1": {"isomer_shift_mm_per_s": 1.08, "quadrupole_splitting_mm_per_s": 3.21, "Vzz_1e21_V_per_m2": -38.2, "asymmetry": 0.28, "Vzz_axis": "at 89° to its shortest bond (to O)"}, "Sn2": {"isomer_shift_mm_per_s": 1.08, "quadrupole_splitting_mm_per_s": 3.02, "Vzz_1e21_V_per_m2": -35.0, "asymmetry": 0.48, "Vzz_axis": "at 89° to its shortest bond (to O)"}}, "mean_isomer_shift_mm_per_s": 1.08}, "ground_state": {"method": "r²SCAN+rVV10", "program": "dft", "energy_above_hull_meV_per_atom": 192, "magnetic_order": "none"}, "notes_on_the_results": {"notes": ["By Löwdin's projections, Sn1's valence shell holds 1.00 s and 1.54 p electrons, of which the p orbital along the axis of Vzz holds 0.65 electrons, and the two across it 0.44 each on average; Sn2's valence shell holds 1.00 s and 1.57 p electrons, of which the p orbital along the axis of Vzz holds 0.65 electrons, and the two across it 0.46 each on average. These counts move charge from anions to cations, so they compare only between sites with like neighbours, and to about 0.03 electron. In our tests such counts followed large changes of a gradient, but not always those of about 10%. In a few test crystals an s electron was worth about +3.6 mm/s of shift, and a p electron −0.4."]}, "run_times": {"this_property": ["r²SCAN+rVV10 single point with electric field gradients (70 atoms, 60 k-points): 30 s on 16 vCPUs (AMD EPYC).", "r²SCAN+rVV10 single point (70 atoms, 60 k-points): 39 s on 16 vCPUs (AMD EPYC).", "Together these used 18 vCPU-minutes."]}}